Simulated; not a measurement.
{"formula": "RbYPuCl6", "space_group": "P-31c", "property": "Bader charges", "method": {"name": "r²SCAN+U (U = 1 eV on Pu), with Bader's analysis of the density", "program": "our DFT code", "known_error": "In our tests on over 100 crystals, our DFT code's and VASP's mean charges of an element differed by 0.01 e in the median, and by about 0.3 e at most, in perchlorates, where our DFT code's match a calculation with all the electrons."}, "notes": ["A Bader charge is not an oxidation state: in a salt it's usually smaller, and in an alloy it also counts how the atoms share the space.", "Our own script averages the atoms' charges, and gives any maximum of the density on a bond between two like atoms of a non-metal or metalloid to those atoms.", "The values leave out spin–orbit coupling.", "The remaining notes are on the crystal's structure and ground state.", "With spin–orbit coupling a gap in r²SCAN+U is usually too narrow, so it needn't be nearer the real one than the gap without.", "r²SCAN+U can choose the wrong magnetic order, or give one to a crystal that really has none."], "caution": "The crystal's structure or ground state is in some doubt; see the notes after the results.", "structure": {"cell": {"a": 7.27, "c": 13.801}, "sites": [["Rb", "2b", 0, 0, 0], ["Y", "2c", "1/3", "2/3", 0.25], ["Pu", "2d", "2/3", "1/3", 0.25], ["Cl", "12i", 0.0228, 0.3806, 0.1398]], "relaxed_in": "r²SCAN+U (U = 1 eV on Pu)", "starting_structure": "a calculated one from the Alexandria database"}, "values": {"mean_charges_e": {"Rb": 0.9, "Y": 2.16, "Pu": 1.62, "Cl": -0.78}, "mean_basin_volumes_Å3": {"Rb": 29.9, "Y": 14.1, "Pu": 24.5, "Cl": 36.8}}, "ground_state": {"method": "r²SCAN+U", "program": "our DFT code", "energy_above_hull_meV_per_atom": 17, "magnetic_order": "ferromagnetic", "kind_of_order_is_decided_in_this_method": false}, "notes_on_the_results": {"notes": ["The basins leave out 8% of the cell, where the density is under 0.001 electrons per bohr³.", "The remaining notes are on the crystal's structure and ground state.", "The lowest calculated mixture of competing phases rests on the fitted energy of Pu, with which that metal's compounds can be off by 1 eV for each of its atoms. Alloys and other metal-rich compounds of Pu are left out in r²SCAN+U, and one of them might lower the mixture.", "The ground state's moments on plutonium are the spins alone, without the orbital moments that spin–orbit coupling brings. The real moments on plutonium, and their order, may be quite different, or they may vanish.", "The magnetic order is undecided, since the lowest states are too close to rank with confidence. The spins lie 7.3 Å or more apart and hardly couple, so they would be paramagnetic at all but the lowest temperatures."]}, "run_times": {"this_property": ["Our DFT code, r²SCAN+U single point with Bader charges (18 atoms, 75 k-points, spin-polarised): 55 s on 16 vCPUs (Intel Xeon)."]}}